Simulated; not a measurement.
{"formula": "Sr3Ag4Au2", "space_group": "C2/m", "property": "optical response and colour of a metal", "method": {"name": "r²SCAN", "program": "dft", "known_error": "In our tests on 21 metals, its reflectance near 633 nm missed the measured one by 4 percentage points in the median, but by 19 to 28 in copper, TiN and AuAl₂, and in an earlier test by 38 in VN."}, "notes": ["The spectrum is that of independent particles, without local fields or spin–orbit coupling. The free electrons' damping isn't calculated, but taken as 0.1 eV. The transitions between bands are smeared by 0.1 eV, and their lifetimes, which would smooth peaks and dips, are left out.", "A reflectance is a flat surface's at normal incidence, and the colour is that of its mirror reflection in daylight. They and ε are means over polarisations. The film is free-standing and has that mean ε, and the sunlight is AM1.5G. The sphere is far smaller than the wavelength, and a value for a range is a mean over photon energy. The dip is the lowest clear local minimum from 390 to 750 nm, and its place is only rough.", "r²SCAN puts the filled d bands of Ag and Au too high, so any transitions from them begin too low, in a true metal by some tenths of an eV.", "The lowest plasmon is taken as the first energy at which ε₁ rises through zero with an ε₂ under 2, or under 5 if that zero is sharp. The strongest peak of energy loss can lie far higher."], "structure": {"cell": {"a": 11.5, "b": 4.743, "c": 9.162, "beta": 110.3}, "sites": [["Sr", "2a", 0, 0, 0], ["Sr", "4i", 0.3277, 0, 0.3409], ["Ag", "4i", 0.0446, 0, 0.3804], ["Ag", "4i", 0.2748, 0, 0.9417], ["Au", "4i", 0.3939, 0, 0.7269]], "relaxed_in": "r²SCAN", "starting_structure": "a calculated one from the Alexandria database"}, "values": {"unscreened_plasma_energy_of_free_electrons_eV": 4.72, "least_unscreened_plasma_energy_over_polarisations_eV": 3.74, "polarisation_of_plasmon_and_onset": "in the direction in which the crystal conducts best", "lowest_plasmon_eV": 7.02, "interband_onset_eV": null, "reflectance_percent": {"450 nm": 56, "550 nm": 60, "633 nm": 55, "650 nm": 54}, "permittivity_at_633_nm": {"ε1": -5.8, "ε2": 13}, "dip_in_reflectance": {"wavelength_nm": 750, "reflectance_percent": 49}, "interband_ε2": {"0.5 eV": 52, "0.75 eV": 16, "1 eV": 7.9, "1.25 eV": 10, "1.5 eV": 16, "2 eV": 12, "3 eV": 5.5, "5 eV": 4.0}, "plasmonic_quality_−ε1/ε2_at_633_nm": 0.44, "colour_CIELAB": {"L*": 81, "a*": -5, "b*": 2, "C*": 5}, "sunlight_absorbed_by_an_opaque_piece_percent": 39, "daylight_through_a_10_nm_film_percent": 37, "width_of_hyperbolic_range_eV": 0.0, "absorption_of_a_small_sphere_in_water_um2_per_um3": {"400 to 700 nm": 30, "700 to 1350 nm": 11}, "mean_interband_ε2_from_800_to_2500_nm": 16}, "ground_state": {"method": "r²SCAN", "program": "dft", "energy_above_hull_meV_per_atom": 14, "magnetic_order": "none"}, "notes_on_the_results": {"notes": ["The free electrons' plasma energy is 4.72 eV (5.2 along b, 5.1 at 33° from c and 3.7 at 53° from a). The plasmon is given for light polarised in the direction in which the crystal conducts best. That polarisation's ε₁ first rises through zero at 3.83 eV, but with an ε₂ of 2.7 that is too damped to count as a plasmon. With such a loss a zero counts only if its width is under a fifth of its energy, and this one's width is 1.21 eV. The lowest zero that is sharp, or has little loss, is the plasmon at 7.02 eV.", "Up to 8 eV, the mean ε₂ of the transitions between bands has local peaks of 16 at 1.5 eV and 4.5 at 4.6 eV. For light polarised in the direction in which the crystal conducts best, the ε₂ of the transitions between bands is already over 1 at 0.3 eV, the lowest energy that is looked at, so no onset is given. A clear window, in which it stays under 1 just above the plasmon, is looked for only where the plasmon lies under 5 eV.", "At 633 nm, by axis, ε is −14 + 15i at 26° from c, −9.2 + 16i along b and 5.4 + 7.5i at 46° from a. Depending on the polarisation, the reflectance runs from 31 to 70%, a contrast of 40 points by the unrounded values.", "Between 0.5 and 5 eV, a small sphere of it in water absorbs with its most prominent peak at 3.34 eV, where its cross-section for each volume is 99 μm² per μm³ and ε is −2.8 + 2.6i for the polarisation that absorbs most. The sphere's plasmon needs ε₁ near −3.5 and a small ε₂.", "From 4.52 eV to 6.59 eV, ε₁ is negative for one polarisation and positive for another, and that is the widest of several such stretches. But to count as hyperbolic it has to be larger in size than ε₂ in both, and no such range is 0.05 eV wide. Within that stretch it comes nearest at 5.11 eV, where ε is −0.97 + 3.8i along b and 1.0 + 3.9i at 47° from a."]}, "run_times": {"this_property": ["r²SCAN single point with independent-particle optics (9 atoms, 288 k-points, 144-point k-mesh for the optics, 154 bands, k·p interpolation between the k-points): 49 s on 16 vCPUs (AMD EPYC)."]}}